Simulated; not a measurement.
{"formula": "Ba2SrZn2", "space_group": "P4/mbm", "property": "magnetic ground state among collinear orders", "method": {"name": "r²SCAN", "program": "dft", "known_error": "On metals with no moment on V to Ni or in an f shell in our tests, it told rightly whether a magnet has a net moment or is an antiferromagnet in 4 of 7, gave moments to 7 of 18 that have no magnetic order, and made weak magnets' moments several times too large. Its competing phases and elements may have used any of our builds. Put on one zero, their energies agreed within 0.13 meV per atom in nine of ten, but about one magnetic run in fifty ended in another state."}, "notes": ["The moments are spins alone, and a site's is that within a sphere whose radius is about 0.4 of its atom's shortest bond."], "caution": "Some of these results are doubtful; see the notes after them.", "values": {"magnetic_order": "antiferromagnetic", "kind_of_order_is_decided_in_this_method": true, "net_moment_μB_per_formula_unit": 0.0, "site_moments_μB": {"Sr": [0.1, -0.1], "Zn": [0.16, -0.16]}, "list_of_orders": [{"order": "the ground state's order (spins opposed in none of the Zn–Zn pairs at 3.66 Å, all at 4.45 Å and none at 5.13 Å)", "energy_meV_per_magnetic_atom": -14.0}, {"order": "weak moments", "energy_meV_per_magnetic_atom": -8.7}, {"order": "parallel spins (0.1 μB on Zn)", "energy_meV_per_magnetic_atom": 0}, {"order": "no moments", "energy_meV_per_magnetic_atom": 3.4}]}, "structure": {"cell": {"a": 9.37, "c": 4.423}, "sites": [["Ba", "4g", 0.1518, 0.6518, 0], ["Sr", "2b", 0, 0, 0.5], ["Zn", "4h", 0.3626, 0.8626, 0.5]], "relaxed_in": "r²SCAN", "starting_structure": "a calculated one from the Alexandria database"}, "ground_state": {"method": "r²SCAN", "program": "dft", "energy_above_hull_meV_per_atom": 68}, "notes_on_the_results": {"notes": ["By their coarse meshes of k-points, the list's energies can be several meV off.", "Spins are parallel out to 3.64 Å, and opposed in all of the Zn–Zn pairs at 4.42 Å and in none at 5.14 Å. The spins form alternating (001) layers, 4.4 Å apart. Only some starts reach its moments, and DFT often gives such a metal moments that the real one lacks, so this one's may not be real.", "This is the lowest state found from 12 collinear starts. The list's distances and energies, per Zn, are from rougher runs with fewer k-points, on the structure relaxed from parallel spins. With the two compared states relaxed and with the full k-points, this state lies 13.7 meV per Zn below parallel spins."]}}